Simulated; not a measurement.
{"formula": "Rb3NbS4", "space_group": "Pnma", "property": "relaxed structure and formation energy", "method": {"name": "r²SCAN+rVV10", "program": "dft", "known_error": "On compounds with a large volume per atom in our tests, it missed measured formation enthalpies by 0.06 eV per atom and volumes by 1.7% on average. Its competing phases and elements may have used one too. Put on one zero, their energies agreed within 0.13 meV per atom in nine of ten, but about one magnetic run in fifty ended in another state."}, "notes": ["A learned potential took the relaxation's first steps, and DFT finished it. No distortion of lower symmetry was looked for, except any that an order of spins or orbitals brings, so the crystal may be unstable against one.", "The hull is built from a list of measured and predicted phases of these elements, in the same method. Most of those were relaxed by a learned potential and then loosely by DFT, which in a few left the potential's cell as it was.", "In our tests the cohesive energies of 22 transition metals missed by 0.4 eV per atom on average, and a compound carries its elements' errors in proportion.", "A label such as Rb1 counts that element's sites, in the structure's order.", "The formation energy is relative to bcc Rb, bcc Nb and orthorhombic S₈.", "Our list of phases has no other structure of this formula, so none was compared.", "The gap in r²SCAN+rVV10 is typically 20 to 30% too narrow, by our tests."], "values": {"formation_energy_eV_per_atom": -1.472, "energy_above_hull_meV_per_atom": 0, "cohesive_energy_eV_per_atom": 4.17, "band_gap_eV": 2.79, "gap_is_direct": true, "least_direct_gap_eV": 2.79, "density_g_per_cm3": 3.15, "volume_Å3_per_atom": 31.48, "magnetic_order": "none", "dimensions_of_bonding": 3, "is_polar": false, "nearest_neighbours_Å": {"Nb–S": 2.27, "Rb–S": 3.25}, "neighbours": {"Rb1": "7 S at 3.25 to 3.83 Å [2 more S at 4.38 Å]", "Rb2": "7 S at 3.32 to 3.61 Å", "Nb": "4 S (3 at 2.27 and 1 at 2.29 Å) [NbS₄ tetrahedron]", "S1": "1 Nb at 2.29 Å and 6 Rb at 3.41 to 3.61 Å", "S2": "1 Nb at 2.27 Å and 5 Rb (1 at 3.25, 2 at 3.32 and 2 at 3.33 Å)", "S3": "1 Nb at 2.27 Å and 5 Rb at 3.37 to 3.83 Å"}, "shortest_distances_of_other_pairs_Å": {"Rb–Rb": 3.86, "Rb–Nb": 3.91}, "lowest_mixture_of_other_formulas": [{"formula": "Rb2NbS3", "space_group": "P-1", "share_of_atoms": 0.75, "formation_energy_eV_per_atom": -1.418, "structure_is_from": "OQMD"}, {"formula": "Rb2S2", "space_group": "P-62m", "share_of_atoms": 0.25, "formation_energy_eV_per_atom": -1.103, "structure_is_from": "the Materials Project"}], "energy_above_that_mixture_meV_per_atom": -133}, "structure": {"cell": {"a": 9.56, "b": 10.964, "c": 9.611}, "sites": [["Rb", "4c", 0.1419, 0.25, 0.0853], ["Rb", "8d", 0.0509, 0.5419, 0.2904], ["Nb", "4c", 0.2181, 0.25, 0.5161], ["S", "4c", -0.0019, 0.25, 0.4225], ["S", "4c", 0.1997, 0.25, 0.752], ["S", "8d", 0.1669, 0.5779, 0.9499]], "relaxed_in": "r²SCAN+rVV10", "before_relaxation": {"source": "a measured one from the Crystallography Open Database", "space_group": "Pnma", "cell": {"a": 9.627, "b": 11.119, "c": 9.562}, "sites": [["Rb", "4c", 0.1458, 0.25, 0.0843], ["Rb", "8d", 0.0504, 0.5436, 0.2906], ["Nb", "4c", 0.2185, 0.25, 0.5144], ["S", "4c", 0.0009, 0.25, 0.4221], ["S", "4c", 0.2007, 0.25, 0.7491], ["S", "8d", 0.1677, 0.5809, 0.9485]]}}, "measured": ["Measured at an unlisted temperature: a = 9.627 Å, b = 11.119 Å and c = 9.562 Å (Krause et al., Acta Crystallographica C, 1998; COD 2007484). The relaxed volume is 1.6% smaller. In the measured cell, the relaxed fractional coordinates put every atom within 0.04 Å of its measured place."], "notes_on_the_results": {"notes": ["The relaxed crystal is itself among the listed phases, one from the Materials Project, and the Materials Project or the COD lists a sample in its space group.", "No moments survive from a start with parallel spins.", "The band gap is direct, at Γ."]}, "run_times": {"relaxation_and_ground_state": ["The learned potential PET-MAD, first guess at the structure, which DFT may not use (32 atoms): 17 s on 4 vCPUs (AMD EPYC).", "r²SCAN+rVV10 single point, 2 runs (32 atoms): 16 s (8 k-points, spin-polarised) and 19 s (36 k-points) on 16 vCPUs (AMD EPYC).", "r²SCAN+rVV10 relaxation (32 atoms, 8 k-points, 5 steps): 16 s on 16 vCPUs (AMD EPYC).", "r²SCAN+rVV10 single point with band energies, 2 runs (32 atoms, 3×3×3 k-mesh): 13 s (bands at 4 k-points) and 32 s (bands at 46 k-points) on 16 vCPUs (AMD EPYC).", "Together these used 27 vCPU-minutes."]}}